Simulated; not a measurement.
{"formula": "Ti2CrSi6", "space_group": "C222", "property": "plasma frequency and Fermi velocity", "method": {"name": "r²SCAN", "program": "The DFT code and BoltzTraP2 26.3.1", "known_error": "In our tests on 28 metals, its plasma frequencies missed the measured ones by 13% in the median and were mostly too high, most of all in the magnets Fe and FeSn, at 1.7 and 2.6 times the measured."}, "notes": ["BoltzTraP2 interpolated the bands from 285 irreducible k-points. The sums over the Fermi surface are at 300 K, without spin–orbit coupling. The plasma frequency is Drude's, unscreened. All electrons are taken to have one mean free path λ, which isn't calculated. Correlations that make electrons heavier are left out.", "The remaining notes are on the crystal's structure and ground state.", "r²SCAN puts the magnetic metals Cr, Fe and Co too low in energy beside many of their compounds, so one that has been made can seem unstable, most of all where that element is among its competing phases."], "values": {"plasma_frequency_eV": 3.32, "rms_fermi_velocity_1e5_m_per_s": 4.04, "resistivity_times_mean_free_path_1e-16_ohm_m2": 20.5, "lowest_plasma_frequency_eV": 3.14, "highest_plasma_frequency_eV": 3.42, "resistivity_times_mean_free_path_along_best_axis_1e-16_ohm_m2": 17.4, "resistivity_times_mean_free_path_along_worst_axis_1e-16_ohm_m2": 24.1}, "structure": {"cell": {"a": 4.596, "b": 8.043, "c": 6.407}, "sites": [["Ti", "4k", 0.25, 0.25, 0.6645], ["Cr", "2a", 0, 0, 0], ["Si", "4g", 0, 0.3338, 0], ["Si", "8l", 0.2416, 0.4221, 0.3269]], "relaxed_in": "r²SCAN", "starting_structure": "a calculated one from the Materials Project"}, "ground_state": {"method": "r²SCAN", "program": "dft", "energy_above_hull_meV_per_atom": 62, "magnetic_order": "none"}, "notes_on_the_results": {"notes": ["The plasma frequency is 3.42 eV along c, 3.39 along a and 3.14 along b, with a root mean square of 3.32. On their own k-mesh, these sums have 0.34 states per eV and atom at the Fermi level.", "The resistivity times λ is 17.4 × 10⁻¹⁶ Ω m² along a, 21.0 along b and 24.1 along c, with a harmonic mean of 20.5."]}, "run_times": {"this_property": ["r²SCAN single point with band energies (9 atoms, 400 k-points, bands at 117 k-points): 22 s on 4 vCPUs (AMD EPYC).", "r²SCAN single point with band energies, 2 runs (9 atoms, 400 k-points): 13 s (bands at 320 k-points) and 14 s (bands at 285 k-points) on 16 vCPUs (AMD EPYC).", "BoltzTraP2, band interpolation and Boltzmann transport, 2 runs (9 atoms, 5 bands): 4 s (117 irreducible k-points) and 4 s (285 irreducible k-points) on 4 vCPUs (AMD EPYC).", "Together these used 9.2 vCPU-minutes."]}}